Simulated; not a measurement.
{"formula": "InGaP2", "space_group": "R3m", "property": "surface energy and band edges", "of": {"face": "(0 1 -1 8)", "terminations": ["P, with InGaP at 0.12 Å beneath it as cut", "InGaP, with P at 0.12 Å beneath it as cut"]}, "method": {"name": "r²SCAN on a slab, with HSE06 for the band edges that are marked so", "program": "dft", "known_error": "In our tests on ten faces, ionisation energies were on average 0.4 eV off in HSE06 and 0.8 in r²SCAN, and up to 1.1 and 1.7 too low (MgO), and seven faces' affinities 0.3 and 0.4 eV off on average, and up to 0.9 and 1.2; the surface energy is untested."}, "notes": ["The cut breaks 4.4 Ga–P (2.35 to 2.43 Å) and 4.4 In–P (2.50 to 2.55 Å) bonds per nm², for the two new faces together.", "The slab's two sides differ, so its energy and stress are their means, and any pair of numbers is in the order of the terminations.", "The slab is bare and stoichiometric. A learned potential (PET-OMat) chose its cut and starting positions, from which r²SCAN relaxed it, with its middle held. A reconstruction may have been missed."], "caution": "The crystal's structure or ground state is in some doubt; see the notes after the results.", "values": {"mean_surface_energy_J_per_m2": 0.74, "ionisation_energy_eV": [5.38, 5.18], "electron_affinity_eV": [4.3, 4.1], "ionisation_energy_hse06_eV": [5.6, 5.4], "electron_affinity_hse06_eV": [4.11, 3.91], "mean_tensile_surface_stress_averaged_over_directions_N_per_m": 0.5, "outer_atoms_move_out_from_slab_middle_A": [{"P": 0.33}, {"In": -0.37, "Ga": -0.57, "P": 0.03}]}, "structure": {"cell": {"a": 4.014, "c": 19.761}, "sites": [["In", "3a", 0, 0, 0], ["Ga", "3a", 0, 0, 0.4997], ["P", "3a", 0, 0, 0.1293], ["P", "3a", 0, 0, 0.6187]], "relaxed_in": "r²SCAN", "starting_structure": "a calculated one from the Materials Project", "slab": {"atoms": 40, "thickness_A": 20.1, "surface_cell": {"a": 4.01, "b": 11.37, "gamma": 90.0}}}, "ground_state": {"method": "r²SCAN", "program": "dft", "energy_above_hull_meV_per_atom": 42, "magnetic_order": "none"}, "notes_on_the_results": {"notes": ["The remaining notes are on the crystal's structure and ground state.", "Another structure of this formula, one from Alexandria in space group I-42d, lies 30 meV per atom below the crystal.", "At its size, the gap in r²SCAN is typically 20 to 40% too narrow, by our tests, and can be under half the real one."]}, "run_times": {"this_property": ["The learned potential PET-OMat, first guess at the structure, which DFT may not use (4 atoms): 8 s on 4 vCPUs (AMD EPYC).", "The learned potential PET-OMat, screening and relaxations of candidate slabs, 3 runs (at most 128 atoms): from 41 s (1 face) to 2.5 min (12 faces) on 16 vCPUs (AMD EPYC), summing to 4.0 min.", "r²SCAN relaxation in a fixed cell (28 atoms, 9 k-points, cell with vacuum, 4 steps): 4.2 min on 4 vCPUs (AMD EPYC 7571).", "r²SCAN relaxation in a fixed cell, 6 runs (cell with vacuum): from 12 s (28 atoms, 8 k-points, 4 steps) to 2.6 min (56 atoms, 30 k-points, 5 steps) on 16 vCPUs (AMD EPYC), summing to 5.4 min.", "r²SCAN single point, 8 runs: from 4 s (4 atoms, 108 k-points) to 1.7 min (28 atoms, 10 k-points, cell with vacuum) on 4 vCPUs, summing to 4.3 min.", "r²SCAN single point, 8 runs: from 18 s (40 atoms, 10 k-points, cell with vacuum) to 2.4 min (56 atoms, 56 k-points, cell with vacuum) on 16 vCPUs (AMD EPYC), summing to 6.9 min.", "r²SCAN single point (40 atoms, 20 k-points, cell with vacuum): 4 s on one H100 GPU.", "r²SCAN single point with band energies, 2 runs (40 atoms, cell with vacuum): 40 s (9 k-points, bands at 20 k-points) and 48 s (10 k-points, bands at 21 k-points) on 16 vCPUs (AMD EPYC).", "r²SCAN single point with band energies, 2 runs (4 atoms, bands at 1 k-point): 5 s (196 k-points) and 6 s (108 k-points) on 4 vCPUs (AMD EPYC).", "HSE06 single point with band energies (4 atoms, 196 k-points, bands at 1 k-point): 15 s on 16 vCPUs (AMD EPYC).", "HSE06 single point, 3 runs (cell with vacuum): from 3.7 min (28 atoms, 4 k-points) to 18 min (40 atoms, 9 k-points) on 16 vCPUs (AMD EPYC), summing to 27 min.", "Together these used 13 vCPU-hours and 4 s of an H100.", "These runs were for 3 cuts of its faces together."]}}